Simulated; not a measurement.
{"formula": "Sc2B3C2", "space_group": "Cmmm", "property": "relaxed structure and formation energy", "method": {"name": "r²SCAN", "program": "dft", "known_error": "On alloys and other crystals with few anions or none in our tests, it missed measured formation enthalpies by 0.05 eV per atom and volumes by 1.5% on average. Its competing phases and elements may have used any of our builds. Put on one zero, their energies agreed within 0.13 meV per atom in nine of ten, but about one magnetic run in fifty ended in another state."}, "notes": ["A learned potential took the relaxation's first steps, and DFT finished it. No distortion of lower symmetry was looked for, except any that an order of spins or orbitals brings, so the crystal may be unstable against one.", "The hull is built from a list of measured and predicted phases of these elements, in the same method. Most of those were relaxed by a learned potential and then loosely by DFT, which in a few left the potential's cell as it was.", "In our tests the cohesive energies of 22 transition metals missed by 0.4 eV per atom on average, and a compound carries its elements' errors in proportion.", "The states at the Fermi level are averaged over about 0.1 eV.", "A label such as B1 counts that element's sites, in the structure's order.", "The formation energy is relative to hcp Sc (ferromagnetic in r²SCAN, unlike the real metal; the moments lower that metal by about 40 meV per Sc atom), α-rhombohedral B and graphite.", "Our list of phases has no other structure of this formula, so none was compared."], "structure": {"cell": {"a": 3.204, "b": 13.543, "c": 3.347}, "sites": [["Sc", "4i", 0, 0.1402, 0], ["B", "2c", 0.5, 0, 0.5], ["B", "4j", 0, 0.2819, 0.5], ["C", "4j", 0, 0.3949, 0.5]], "relaxed_in": "r²SCAN", "before_relaxation": {"source": "a calculated one, made by putting other elements into a structure from the Materials Project or the Crystallography Open Database and relaxing it with the learned potential PET-OMat", "space_group": "Cmmm", "cell": {"a": 3.204, "b": 13.582, "c": 3.349}, "sites": [["Sc", "4i", 0, 0.1385, 0], ["B", "2c", 0.5, 0, 0.5], ["B", "4j", 0, 0.2814, 0.5], ["C", "4j", 0, 0.3942, 0.5]]}}, "values": {"formation_energy_eV_per_atom": -0.66, "energy_above_hull_meV_per_atom": 44, "cohesive_energy_eV_per_atom": 6.64, "band_gap_eV": 0.0, "states_at_fermi_level_per_eV_per_atom": 0.28, "unenhanced_sommerfeld_coefficient_mJ_per_K2_per_mol_of_atoms": 0.65, "density_g_per_cm3": 3.35, "volume_Å3_per_atom": 10.38, "magnetic_order": "none", "dimensions_of_bonding": 3, "is_polar": false, "nearest_neighbours_Å": {"B–C": 1.42, "Sc–C": 2.36}, "neighbours": {"Sc": "4 C at 2.36 Å, 6 B at 2.55 Å and 6 Sc (2 at 3.20, 2 at 3.35 and 2 at 3.38 Å) [4 more B at 3.00 Å]", "B1": "2 C at 1.42 Å (180° apart)", "B2": "1 C at 1.53 Å, 2 B at 1.82 Å and 6 Sc at 2.55 Å", "C": "2 B at 1.42 and 1.53 Å (180° apart) and 4 Sc at 2.36 Å"}, "lowest_mixture_of_other_formulas": [{"formula": "Sc2B3C", "space_group": "Fmmm", "share_of_atoms": 0.857, "formation_energy_eV_per_atom": -0.821, "structure_is_from": "our own calculations"}, {"formula": "C", "share_of_atoms": 0.143}], "energy_above_that_mixture_meV_per_atom": 44}, "notes_on_the_results": {"notes": ["Through its 4 C, Sc shares edges with 4 Sc, and corners with 4 Sc (Sc–C–Sc 157°). That count leaves out B.", "The relaxed crystal is itself among the listed phases, one built by analogy with a form of Y₂B₃C₂.", "No moments survive from a start with parallel spins."]}, "run_times": {"relaxation_and_ground_state": ["The learned potential PET-MAD, first guess at the structure, which DFT may not use (7 atoms): 9 s on 4 vCPUs (Intel Xeon).", "r²SCAN single point, 4 runs (7 atoms): from 7 s (189 k-points, spin-polarised) to 12 s (540 k-points, spin-polarised, light settings) on 4 vCPUs (Intel Xeon), summing to 39 s.", "r²SCAN relaxation, 2 runs (7 atoms): 7 s (540 k-points, 6 steps) and 9 s (1,200 k-points, 4 steps) on 16 vCPUs (AMD EPYC).", "r²SCAN single point with band energies (7 atoms, 576 k-points, bands at 490 k-points): 7 s on 16 vCPUs (AMD EPYC).", "Together these used 9.3 vCPU-minutes."]}}